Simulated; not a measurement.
{"formula": "CeFe4P12", "space_group": "Im-3", "property": "relaxed structure and ground state", "method": {"name": "r²SCAN+rVV10", "program": "dft", "in_general": "The crystal is relaxed with density functional theory in a plane-wave PAW code, using r²SCAN+rVV10, with spin. That is r²SCAN, a meta-GGA functional, with the nonlocal rVV10 term for dispersion forces. DFT starts from a learned potential's guess (PET-MAD or PET-OMat) where that lies near the starting structure, and from the starting structure too where the guess goes far. A few collinear magnetic orders are tried wherever a moment survives, and the relaxation keeps the starting symmetry unless such an order lowers it. All this is at 0 K, for perfectly ordered crystals, without zero-point energy, spin–orbit coupling or a Hubbard U.", "caveats": ["r²SCAN puts the magnetic metals Cr, Fe and Co too low in energy beside many of their compounds, so one that has been made can seem unstable, most of all where that element is among its competing phases. In our tests, the formation energies of CoSb, Co₂P, Zr₂Co, HfCo₂, FeGe, FeSi and Cr₃Si lay about 0.1 to 0.2 eV per atom above measured ones, but those of Pt's alloys with Cr or Fe (CrPt₃, FePt, FePt₃ and Fe₃Pt) lay about as far below."]}, "notes": ["r²SCAN leaves the 4f electron of trivalent Ce at the Fermi level, which can make an insulator a metal. A partly filled 4f shell has several states in r²SCAN, and a calculation can end in one that is up to 0.1 eV per atom above the lowest. r²SCAN puts the magnetic metals Cr, Fe and Co too low in energy beside many of their compounds, so one that has been made can seem unstable, most of all where that element is among its competing phases. In our tests, the formation energies of CoSb, Co₂P, Zr₂Co, HfCo₂, FeGe, FeSi and Cr₃Si lay about 0.1 to 0.2 eV per atom above measured ones, but those of Pt's alloys with Cr or Fe (CrPt₃, FePt, FePt₃ and Fe₃Pt) lay about as far below."], "values": {"volume_Å3_per_atom": 13.66, "density_g_per_cm3": 5.26, "formation_energy_eV_per_atom": -0.626, "cohesive_energy_eV_per_atom": 4.54, "band_gap_eV": 0.57, "least_direct_gap_eV": 0.62, "magnetic_order": "none"}, "structure": {"cell": {"a": 7.745}, "sites": [["Ce", "2a", 0, 0, 0], ["Fe", "8c", 0.25, 0.25, 0.25], ["P", "24g", 0, 0.1512, 0.3513]], "relaxed_in": "r²SCAN+rVV10", "starting_structure": "a calculated one from the Materials Project", "before_relaxation": {"space_group": "Im-3", "cell": {"a": 7.751}, "sites": [["Ce", "2a", 0, 0, 0], ["Fe", "8c", 0.25, 0.25, 0.25], ["P", "24g", 0, 0.1509, 0.3515]]}}, "notes_on_the_results": {"notes": ["Relaxed CeFe₄P₁₂: space group Im-3, 17 atoms in the primitive cell, 13.66 Å³ per atom, 5.26 g/cm³", "Neighbours: Ce has 12 P at 2.96 Å and 8 Fe at 3.35 Å [distorted CeP₁₂ icosahedron]. Fe has 6 P at 2.22 Å and 2 Ce at 3.35 Å [FeP₆ octahedron, angles 83 to 97°]. P has 2 Fe at 2.22 Å, 2 P at 2.30 and 2.34 Å and 1 Ce at 2.96 Å. The shortest Fe–Fe distance is 3.87 Å.", "Formation energy: −0.626 eV per atom, from fcc Ce (space group Fm-3m), ferromagnetic bcc Fe (space group Im-3m) and black P (space group Cmce; measured enthalpies usually start from red P or else from white P, which lies higher).", "Magnetism: no moments survive from a start with parallel spins.", "Band gap (r²SCAN+rVV10): 0.57 eV, indirect, from Γ to a point near k = (0.46, 0, 0.32). The least direct gap is 0.62 eV, at Γ. Here k is in the reciprocal axes of the conventional cell."]}, "run_times": {"this_calculation": ["r²SCAN+rVV10 single point, 2 runs (17 atoms): 42 s (6×6×6 k-mesh) and 2.6 min (4×4×4 k-mesh, spin-polarised) on 4 vCPUs (Intel Xeon).", "r²SCAN+rVV10 relaxation (17 atoms, 5×5×5 k-mesh, 4 steps): 12 s on 16 vCPUs (AMD EPYC).", "r²SCAN+rVV10 single point with band energies (17 atoms, 5×5×5 k-mesh, bands at 35 k-points): 18 s on 16 vCPUs (Intel Xeon).", "r²SCAN+rVV10 single point with band energies, 2 runs (17 atoms, 5×5×5 k-mesh): 22 s (bands at 19 k-points) and 33 s (bands at 16 k-points) on 4 vCPUs (Intel Xeon).", "Together these used 25 vCPU-minutes."]}}